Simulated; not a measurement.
{"formula": "Ca2Ag5Zn", "space_group": "Cmcm", "property": "electric field gradients and quadrupole couplings", "method": {"name": "r²SCAN", "program": "dft", "known_error": "In our tests on 74 crystals, 83 quadrupole couplings of various elements lay typically 10% from the measured ones, and within 25% four times in five, though small ones can be far off."}, "notes": ["The gradients are for atoms at rest. Vzz is the tensor's principal value of largest size. A coupling is the size of eQVzz/h, for the isotope's tabulated quadrupole moment Q (Stone, IAEA, INDC(NDS)-0833, 2021). A site's number counts its element's sites in the structure's order."], "caution": "Some of these results are doubtful; see the notes after them.", "structure": {"cell": {"a": 4.36, "b": 16.645, "c": 9.673}, "sites": [["Ca", "4a", 0, 0, 0], ["Ca", "4c", 0, 0.1965, 0.25], ["Ag", "4c", 0, 0.394, 0.25], ["Ag", "8f", 0, 0.1932, 0.6061], ["Ag", "8f", 0, 0.3612, 0.5366], ["Zn", "4c", 0, 0.5483, 0.25]], "relaxed_in": "r²SCAN", "starting_structure": "a calculated one from the Alexandria database"}, "values": {"sites": {"Ca1": {"Vzz_1e21_V_per_m2": 1.98, "asymmetry": 0.56, "isotope": "43Ca", "quadrupole_coupling_size_MHz": 1.95, "highest_NQR_line_MHz": 0.405}, "Ca2": {"Vzz_1e21_V_per_m2": -0.79, "asymmetry": 0.56, "isotope": "43Ca", "quadrupole_coupling_size_MHz": 0.78, "highest_NQR_line_MHz": 0.162}, "Ag1": {"Vzz_1e21_V_per_m2": -2.03, "asymmetry": 0.1}, "Ag2": {"Vzz_1e21_V_per_m2": 2.88, "asymmetry": 0.89}, "Ag3": {"Vzz_1e21_V_per_m2": -5.14, "asymmetry": 0.08}, "Zn": {"Vzz_1e21_V_per_m2": 6.42, "asymmetry": 0.17, "Vzz_axis": "along a", "isotope": "67Zn", "quadrupole_coupling_size_MHz": 18.9, "highest_NQR_line_MHz": 5.65}}}, "ground_state": {"method": "r²SCAN", "program": "dft", "energy_above_hull_meV_per_atom": 64, "magnetic_order": "none"}, "notes_on_the_results": {"notes": ["At Ca1, Ca2, Ag1, Ag2 and Ag3, a coarser mesh of k-points may change the gradient by up to a quarter, or by 0.04 × 10²¹ V/m² where it is small.", "Where the asymmetry is near 1, Vzz's sign and axis say little."]}, "run_times": {"this_property": ["r²SCAN single point with electric field gradients, 2 runs (16 atoms): 29 s (540 k-points) and 34 s (270 k-points) on 16 vCPUs (Intel Xeon)."]}}